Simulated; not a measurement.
{"formula": "NdPt2", "space_group": "Fd-3m", "property": "relaxed structure and ground state", "method": {"name": "BEEF-vdW", "program": "VASP 6.6.1", "in_general": "The crystal is relaxed with density functional theory in VASP, a plane-wave PAW code, using BEEF-vdW, a nonlocal van der Waals functional that was trained on molecules, solids and surfaces, with spin. DFT starts from a learned potential's guess (PET-MAD or PET-OMat) where that lies near the starting structure, and from the starting structure too where the guess goes far. A few collinear magnetic orders are tried wherever a moment survives, and the relaxation keeps the starting symmetry unless such an order lowers it. All this is at 0 K, for perfectly ordered crystals, without zero-point energy, spin–orbit coupling or a Hubbard U. VASP gives the energies, forces and stresses, and our own optimiser moves the atoms and the cell, with the stress corrected for the finite cutoff.", "caveats": ["Holding 4f in the core can leave false steps in formation energy against La and Lu, which keep it in the valence. We haven't measured them in BEEF-vdW. A frozen 4f shell overstates the lanthanides' contraction. In our r²SCAN tests against measured cells, insulators' volumes were typically 2% too large with Pr or Nd and 1 to 2% too small with Dy to Tm, against 0.5% too large with Y, La or Lu.", "Our PAW files hold the 4f electrons of Nd in the core, as those of a trivalent ion, so its 4f moments and levels are left out unless a method treats that shell by name."]}, "notes": ["Nd is calculated as trivalent, with its 4f electrons held in the core, so their moment and levels are left out.", "Holding 4f in the core can leave false steps in formation energy against La and Lu, which keep it in the valence. We haven't measured them in BEEF-vdW. A frozen 4f shell overstates the lanthanides' contraction. In our r²SCAN tests against measured cells, insulators' volumes were typically 2% too large with Pr or Nd and 1 to 2% too small with Dy to Tm, against 0.5% too large with Y, La or Lu."], "structure": {"origin_choice": 2, "cell": {"a": 7.852}, "sites": [["Nd", "8a", 0.125, 0.125, 0.125], ["Pt", "16d", 0.5, 0.5, 0.5]], "relaxed_in": "BEEF-vdW", "starting_structure": "a measured one from the Crystallography Open Database", "before_relaxation": {"space_group": "Fd-3m", "origin_choice": 2, "cell": {"a": 7.694}, "sites": [["Nd", "8a", 0.125, 0.125, 0.125], ["Pt", "16d", 0.5, 0.5, 0.5]]}}, "values": {"volume_Å3_per_atom": 20.17, "density_g_per_cm3": 14.66, "formation_energy_eV_per_atom": -1.03, "band_gap_eV": 0.0, "magnetic_order_without_4f_moments": "none"}, "measured": ["Measured at an unlisted temperature: a = 7.694 Å (Compton and Matthias, Acta Crystallographica 12, 651, 1959; COD 2310887). The relaxed volume is 6.3% larger."], "notes_on_the_results": {"notes": ["Relaxed NdPt₂: space group Fd-3m, 6 atoms in the primitive cell, 20.17 Å³ per atom, 14.66 g/cm³", "Neighbours: Nd has 12 Pt at 3.26 Å and 4 Nd at 3.40 Å. Pt has 6 Pt at 2.78 Å and 6 Nd at 3.26 Å [icosahedron].", "Formation energy: −1.030 eV per atom, from double hcp Nd (space group P6_3/mmc) and fcc Pt (space group Fm-3m, ferromagnetic in BEEF-vdW, unlike the real metal).", "Magnetism: no moments. No lower state came from starting with parallel spins. Nd's 4f moment is left out, since its 4f electrons are held in the core.", "Band gap (BEEF-vdW): none, so it is a metal. The density of states at the Fermi level, averaged over about 0.1 eV, is 0.33 per eV per atom."]}, "run_times": {"this_calculation": ["The learned potential PET-OMat, first guess at the structure, which DFT may not use (6 atoms): 8 s on 4 vCPUs (Intel Xeon).", "VASP, BEEF-vdW single point, 4 runs (6 atoms): from 27 s (4×4×4 k-mesh, spin-polarised, light settings) to 52 s (6×6×6 k-mesh, spin-polarised, light settings) on 16 vCPUs (AMD EPYC), summing to 2.5 min.", "The learned potential PET-OMat, finite-difference Hessian to precondition DFT's relaxation (6 atoms): 8 s on 4 vCPUs (Intel Xeon).", "VASP, BEEF-vdW relaxation (6 atoms, 6×6×6 k-mesh, 3 steps): 50 s on 16 vCPUs (Intel Xeon).", "VASP, BEEF-vdW single point with band energies (6 atoms, 7×7×7 k-mesh, bands at 45 k-points): 42 s on 16 vCPUs (Intel Xeon).", "Together these used 65 vCPU-minutes."]}}